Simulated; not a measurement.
{"formula": "BaHfS3", "space_group": "Pm-3m", "property": "band gap under pressure", "method": {"name": "r²SCAN+rVV10, from cells of slightly less and more volume with the shape and atoms relaxed, at 0 K", "program": "dft", "known_error": "In our tests of r²SCAN on nine mostly stiff crystals without moments, the gap's dE/d ln V was on average 1.0 eV from the measured one and its dE/dP 7 meV per GPa, though a soft crystal's error per GPa can be many times that."}, "notes": ["The slopes leave out spin–orbit coupling, which can change them."], "caution": "The crystal's structure or ground state is in some doubt; see the notes after the results.", "structure": {"cell": {"a": 4.976}, "sites": [["Ba", "1a", 0, 0, 0], ["Hf", "1b", 0.5, 0.5, 0.5], ["S", "3c", 0, 0.5, 0.5]], "relaxed_in": "r²SCAN+rVV10", "starting_structure": "a calculated one from the Alexandria database"}, "values": {"gap_slope_with_pressure_meV_per_GPa": -20.9, "gap_slope_with_log_volume_eV": 1.75, "least_direct_gap_slope_with_log_volume_eV": 2.52, "hydrostatic_bulk_modulus_GPa": 83.8}, "ground_state": {"method": "r²SCAN+rVV10", "program": "dft", "energy_above_hull_meV_per_atom": 29, "band_gap_eV": 0.98, "band_gap_with_spin_orbit_eV": 0.89, "magnetic_order": "none"}, "notes_on_the_results": {"notes": ["With 2% less and more volume (steps of 0.02 in ln V), and the shape and atoms relaxed, the pressure changes by +1.74 and −1.61 GPa, which is a bulk modulus of 83.8 GPa.", "The r²SCAN+rVV10 gap changes by −39 meV when squeezed and by +31 meV when stretched, so dE/d ln V is 1.75 eV and dE/dP is −20.9 meV per GPa.", "The least direct gap changes by −55 meV when squeezed and by +46 meV when stretched, so its dE/d ln V is 2.52 eV and its dE/dP is −30.1 meV per GPa.", "The remaining notes are on the crystal's structure and ground state.", "The crystal lies 29 meV per atom above another structure of this formula, one from the Materials Project in space group Pnma.", "At its size, the gap in r²SCAN+rVV10 is typically 20 to 40% too narrow, by our tests, and can be under half the real one."]}, "run_times": {"this_property": ["r²SCAN+rVV10 relaxation in a fixed cell, 3 runs (5 atoms, 500 k-points, 1 step): 12 s each on 4 vCPUs (Intel Xeon), summing to 36 s.", "r²SCAN+rVV10 single point with band energies, 3 runs (5 atoms): from 9 s (5×5×5 k-mesh, bands at 15 k-points) to 10 s (256 k-points, bands at 15 k-points) on 4 vCPUs (Intel Xeon), summing to 29 s.", "Together these used 4.3 vCPU-minutes."]}}